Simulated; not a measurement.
{"formula": "CuZn2GaTe4", "space_group": "I-42m", "property": "vacancy", "of": {"defect": "Cu vacancy", "charge": 0}, "method": {"name": "r²SCAN+rVV10 supercell, relaxed in a fixed cell", "program": "dft", "known_error": "In 25 pure metals the vacancy's energy was 0.3 eV from the measured one on average and up to 1.1 eV off, and five vacancies other than O's in compounds with a gap were 0.2 to 1.1 eV too low; no alloy or metallic compound was checked, and of magnetic compounds only two oxides, whose O vacancies were 0.3 and 0.9 eV too high."}, "notes": ["It is in a supercell of 64 atoms that repeats every 12.1 Å.", "In the compound the chemical potential of Cu is at most its element's, and wherever it is lower, the vacancy costs less by as much.", "This functional tends to spread holes that may really be localised, with a distortion and a deep level, and no starting structure was made to localise a single one.", "Only the neutral defect was calculated, though in a crystal with a gap a charged one may cost less.", "The values leave out spin–orbit coupling.", "The remaining notes are on the crystal's structure and ground state.", "r²SCAN+rVV10 puts Cu's and Ag's filled d levels too high, so such a compound's gap is typically 0.6 to 1.1 eV too narrow, and can close.", "With spin–orbit coupling a gap in r²SCAN+rVV10 is usually too narrow, so it needn't be nearer the real one than the gap without."], "caution": "Some of these results are doubtful; see the notes after them.", "values": {"formation_energy_with_its_atom_put_in_its_element_eV": 0.37, "the_same_with_no_atom_moved_eV": 0.55, "element_as": "fcc Cu (space group Fm-3m)", "change_of_net_moment_muB": null}, "structure": {"cell": {"a": 6.041, "c": 12.051}, "sites": [["Cu", "2a", 0, 0, 0], ["Zn", "4d", 0, 0.5, 0.25], ["Ga", "2b", 0, 0, 0.5], ["Te", "8i", 0.245, 0.245, 0.1228]], "relaxed_in": "r²SCAN+rVV10", "starting_structure": "a calculated one from the Materials Project"}, "ground_state": {"method": "r²SCAN+rVV10", "program": "dft", "energy_above_hull_meV_per_atom": 5, "magnetic_order": "none"}, "notes_on_the_results": {"notes": ["Relaxing moves the nearest atoms: 4 Te by 0.11 Å inwards.", "It has no moment in this cell, where both spins share an odd number of electrons equally, though a lone vacancy would have at least one unpaired. The crystal's gap in r²SCAN+rVV10 is 1.18 eV, and the vacancy leaves 1.0 holes in the valence band or near it. Electrons or holes crowd the band of so small a cell, and an estimate of that, 0.15 eV, has been taken off the energy. Even so, the vacancy's energy can lie 0.5 eV from a lone one's.", "A learned potential (PET-OMat) gave DFT its first guess, and found no other low minimum by pushing the atoms around this vacancy."]}, "run_times": {"this_property": ["The learned potential PET-OMat, relaxations of a supercell with a vacancy (63 atoms, 1 defect position): 26 s on 16 vCPUs (AMD EPYC).", "r²SCAN+rVV10 relaxation in a fixed cell, 2 runs (9 k-points, 4 steps): 72 s (64 atoms) and 2.4 min (63 atoms) on 4 vCPUs (Intel Xeon 6975P-C).", "r²SCAN+rVV10 single point (63 atoms, 9 k-points, spin-polarised): 5 s on one H100 GPU.", "r²SCAN+rVV10 single point, 3 runs (63 atoms): from 50 s (9 k-points) to 4.1 min (9 k-points, spin-polarised) on 4 vCPUs (Intel Xeon 6975P-C), summing to 6.9 min.", "r²SCAN+rVV10 single point, 2 runs (8 atoms): 10 s (72 k-points) and 12 s (128 k-points) on 4 vCPUs (Intel Xeon 6975P-C).", "Together these used 50 vCPU-minutes and 5 s of an H100.", "Its runs, timed or not, include those on the perfect crystal, but not any shared ones behind its element's energy."]}}